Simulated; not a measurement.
{"formula": "Hf3TiO8", "space_group": "I-42m", "property": "surface energy and band edges", "of": {"face": "(1 0 1)", "terminations": ["O, with Hf at 0.29 Å beneath it as cut", "O, with Hf at 0.23 Å beneath it as cut"]}, "method": {"name": "r²SCAN on a slab, with HSE06 for the band edges that are marked so", "program": "dft", "known_error": "In our tests on ten faces, ionisation energies were on average 0.4 eV off in HSE06 and 0.8 in r²SCAN, and up to 1.1 and 1.7 too low (MgO), and seven faces' affinities 0.3 and 0.4 eV off on average, and up to 0.9 and 1.2; the surface energy is untested."}, "notes": ["The band edges are the crystal's own, and leave out the face's states in the gap, which either side may hold.", "The cut breaks 24.2 Hf–O (2.04 to 2.43 Å) and 3.5 Ti–O (2.64 Å) bonds per nm², for the two new faces together.", "The slab's two sides differ, so its energy and stress are their means, and any pair of numbers is in the order of the terminations.", "The slab is bare and stoichiometric. A learned potential (PET-OMat) chose its cut and starting positions, from which r²SCAN relaxed it, with its middle held. A reconstruction may have been missed.", "The values leave out spin–orbit coupling.", "The remaining notes are on the crystal's structure and ground state.", "In a wide-gap oxide of Ti, V, Nb, Ta, Mo or W, the gap in r²SCAN is typically 0 to 15% below the measured edge of absorption, by our tests."], "caution": "Some of these results are doubtful; see the notes after them.", "structure": {"cell": {"a": 5.012, "c": 10.408}, "sites": [["Hf", "2a", 0, 0, 0], ["Hf", "4d", 0, 0.5, 0.25], ["Ti", "2b", 0, 0, 0.5], ["O", "8i", 0.208, 0.208, 0.1572], ["O", "8i", 0.2238, 0.2238, 0.4084]], "relaxed_in": "r²SCAN", "starting_structure": "an ordered model of a disordered alloy, made by putting other elements into a structure from the Materials Project or the Crystallography Open Database and relaxing it with the learned potential PET-OMat", "slab": {"atoms": 60, "thickness_A": 22.6, "surface_cell": {"a": 5.01, "b": 6.3, "gamma": 113.5}}}, "values": {"mean_surface_energy_J_per_m2": 1.5, "ionisation_energy_eV": [6.39, 6.75], "electron_affinity_eV": [2.52, 2.87], "ionisation_energy_hse06_eV": [7.05, 7.43], "electron_affinity_hse06_eV": [1.89, 2.28], "filled_surface_states_above_valence_top_eV": 0.15, "empty_surface_states_below_conduction_bottom_eV": 0.27, "mean_tensile_surface_stress_averaged_over_directions_N_per_m": 1.3, "outer_atoms_move_out_from_slab_middle_A": [{"O": 0.01}, {"O": 0.04}]}, "ground_state": {"method": "r²SCAN", "program": "dft", "energy_above_hull_meV_per_atom": 35, "magnetic_order": "none"}, "notes_on_the_results": {"notes": ["The surface energy isn't converged with thickness: a thinner slab gives 1.65 J/m².", "The surface stress isn't converged with thickness: a thinner slab gives 2.4 N/m."]}, "run_times": {"this_property": ["The learned potential PET-OMat, first guess at the structure, which DFT may not use (12 atoms): 8 s on 4 vCPUs (AMD EPYC).", "The learned potential PET-OMat, screening and relaxations of candidate slabs, 3 runs (at most 128 atoms): from 98 s (1 face) to 6.0 min (12 faces) on 16 vCPUs (Intel Xeon), summing to 9.6 min.", "r²SCAN single point, 10 runs: from 12 s (12 atoms, 80 k-points) to 68 s (48 atoms, 12 k-points, cell with vacuum) on 4 vCPUs, summing to 4.7 min.", "r²SCAN single point, 5 runs (cell with vacuum): from 22 s (36 atoms, 16 k-points) to 49 s (72 atoms, 12 k-points) on 16 vCPUs (AMD EPYC), summing to 3.3 min.", "r²SCAN relaxation in a fixed cell, 2 runs (cell with vacuum): 28 s (24 atoms, 16 k-points, 5 steps) and 52 s (48 atoms, 9 k-points, 6 steps) on 4 vCPUs.", "r²SCAN relaxation in a fixed cell, 4 runs (cell with vacuum): from 19 s (36 atoms, 16 k-points, 5 steps) to 89 s (72 atoms, 9 k-points, 8 steps) on 16 vCPUs, summing to 4.2 min.", "r²SCAN single point with band energies, 3 runs (cell with vacuum): from 28 s (36 atoms, 16 k-points, bands at 24 k-points) to 97 s (72 atoms, 12 k-points, bands at 16 k-points) on 16 vCPUs (AMD EPYC), summing to 3.6 min.", "r²SCAN single point with band energies (12 atoms, 75 k-points, bands at 1 k-point): 9 s on 4 vCPUs (AMD EPYC).", "HSE06 single point with band energies (12 atoms, 75 k-points, bands at 5 k-points): 29 s on 16 vCPUs (AMD EPYC).", "HSE06 single point, 3 runs (cell with vacuum): from 1.7 min (24 atoms, 9 k-points) to 11 min (48 atoms, 4 k-points) on 16 vCPUs (AMD EPYC), summing to 22 min.", "Together these used 12 vCPU-hours.", "These runs were for 3 cuts of its faces together."]}}